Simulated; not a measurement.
{"formula": "BaZnF4", "space_group": "Cmc2_1", "property": "the electronic and static permittivities, Born charges and optical vibrations at Γ", "method": {"name": "the dielectric response, starting from the crystal as relaxed in PBE+D3", "program": "our DFT code", "run_in": "PBE+D3", "as_run": ["Our DFT code calculated the response to a field and the vibrations at Γ by perturbation theory in PBE+D3, for the relaxed crystal."], "by_quantity": ["birefringence: PBE+D3, of the electrons alone, at long wavelengths; in size", "refractive index: PBE+D3, of the electrons alone, at long wavelengths"], "in_general": "Perturbation theory gives the electronic permittivity and, except in most magnets, the Born charges. Where it can't take the ground state's functional, another stands in. Harmonic vibrations give the ions' part. Against measurements, r²SCAN's electronic permittivity was typically 5% off (HSE06's 2%), at worst 31% high or 66% low, and the top frequency 3%. Across 120 crystals, r²SCAN's static permittivity was typically 4% off below 20, and 21% above. Our DFT code gives the electrons' response and force constants. A repeat uses VASP. Our own scripts take slopes where runs give only forces or Berry phases, impose symmetry and sum rules, find the modes, and apply Gonze and Lee's formulas."}, "notes": ["Our DFT code calculated the response to a field and the vibrations at Γ by perturbation theory in PBE+D3, for the relaxed crystal."], "structure": {"cell": {"a": 4.222, "b": 14.727, "c": 5.89}, "sites": [["Ba", "4a", 0, 0.1489, 0], ["Zn", "4a", 0, 0.4135, 0.0415], ["F", "4a", 0, 0.0779, 0.559], ["F", "4a", 0, 0.3006, 0.2397], ["F", "4a", 0, 0.3337, 0.7682], ["F", "4a", 0, 0.4689, 0.3746]], "relaxed_in": "PBE+D3", "starting_structure": "a measured one from the Crystallography Open Database"}, "values": {"electronic_permittivity": 2.51, "static_permittivity": 13.5, "refractive_index": 1.584, "birefringence": 0.039, "lowest_optical_vibration_at_Γ_in_cm⁻¹": 49, "highest_vibration_at_Γ_without_the_longitudinal_shift_in_cm⁻¹": 456, "highest_vibration_at_Γ_with_the_longitudinal_shift_in_cm⁻¹": 471}, "notes_on_the_results": {"notes": ["Electronic permittivity ε∞, with the ions held: 2.57 along a, 2.44 along b and 2.51 along c, with a mean of 2.51. Well below the gap and above the vibrations, the mean gives a refractive index of 1.584, and the birefringence is 0.039.", "Born charges in e, as means over directions: Ba +2.66 (principal values +2.32, +2.79 and +2.88), Zn +2.28, F1 −1.23 (principal values −1.73, −1.13 and −0.83), F2 −1.26, F3 −1.24 (principal values −1.45, −1.25 and −1.02), F4 −1.21 (principal values −1.60, −1.03 and −1.01). For a shift and a field along c they are +2.65, +2.33, −1.09, −1.21, −1.42 and −1.26.", "Static permittivity, with the ions free and the cell held: 11.0 along a, 18.7 along b and 10.8 along c, with a mean of 13.5. Of the 11.0 that the ions add to the mean, 3.83 comes from the vibration at 49 cm⁻¹ (kinetic energy 58% Ba and 33% F), 1.64 from that at 164 cm⁻¹ (76% F and 23% Zn) and 0.96 from that at 186 cm⁻¹ (88% F and 10% Ba). The polar vibrations' mean frequency, weighted by what each adds and taken over inverse squares, is 75 cm⁻¹.", "Optical vibrations at Γ, without the longitudinal shift, run from 49 to 456 cm⁻¹, and number 33. The lowest one's kinetic energy is 58% Ba and 33% F, and the highest one's 96% F. With the field that a long polar wave brings, the highest frequency in any direction is 471 cm⁻¹, and that vibration's kinetic energy is 87% F and 13% Zn."]}, "run_times": {"this_calculation": ["Our DFT code, PBE+D3 DFPT Γ-point phonons, permittivity and Born charges with their ground state (12 atoms, 48 k-points): 44 s on 16 vCPUs (AMD EPYC)."]}}